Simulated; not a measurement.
{"formula": "BaCu2Ge2", "space_group": "P4/nmm", "property": "optical response and colour of a metal", "method": {"name": "r²SCAN", "program": "dft", "known_error": "In our tests on 21 metals, its reflectance near 633 nm missed the measured one by 4 percentage points in the median, but by 19 to 28 in copper, TiN and AuAl₂, and in an earlier test by 38 in VN."}, "notes": ["The spectrum is that of independent particles, without local fields or spin–orbit coupling. The free electrons' damping isn't calculated, but taken as 0.1 eV. The transitions between bands are smeared by 0.1 eV, and their lifetimes, which would smooth peaks and dips, are left out.", "A reflectance is a flat surface's at normal incidence, and the colour is that of its mirror reflection in daylight. They and ε are means over polarisations. The film is free-standing and has that mean ε, and the sunlight is AM1.5G. The sphere is far smaller than the wavelength, and a value for a range is a mean over photon energy. The dip is the lowest clear local minimum from 390 to 750 nm, and its place is only rough.", "r²SCAN puts the filled d bands of Cu too high, so any transitions from them begin too low, in a true metal by some tenths of an eV.", "The lowest plasmon is taken as the first energy at which ε₁ rises through zero with an ε₂ under 2, or under 5 if that zero is sharp. The strongest peak of energy loss can lie far higher. Over 8 eV ε₁ often grazes zero, so the plasmon can be many eV wide, and another zero could have counted. Its energy hasn't been tested against measurement."], "caution": "The crystal's structure or ground state is in some doubt; see the notes after the results.", "values": {"unscreened_plasma_energy_of_free_electrons_eV": 5.13, "least_unscreened_plasma_energy_over_polarisations_eV": 3.48, "polarisation_of_plasmon_and_onset": "across c", "lowest_plasmon_eV": 12.33, "interband_onset_eV": null, "reflectance_percent": {"450 nm": 30, "550 nm": 44, "633 nm": 58, "650 nm": 59}, "permittivity_at_633_nm": {"ε1": -6.1, "ε2": 9.6}, "dip_in_reflectance": {"wavelength_nm": 460, "reflectance_percent": 29}, "interband_ε2": {"0.5 eV": 44, "0.75 eV": 25, "1 eV": 21, "1.25 eV": 20, "1.5 eV": 17, "2 eV": 8.7, "3 eV": 10, "5 eV": 7.1}, "plasmonic_quality_−ε1/ε2_at_633_nm": 0.64, "colour_CIELAB": {"L*": 74, "a*": 7, "b*": 17, "C*": 18}, "sunlight_absorbed_by_an_opaque_piece_percent": 40, "daylight_through_a_10_nm_film_percent": 48, "width_of_hyperbolic_range_eV": 0.0, "absorption_of_a_small_sphere_in_water_um2_per_um3": {"400 to 700 nm": 24, "700 to 1350 nm": 6.3}, "mean_interband_ε2_from_800_to_2500_nm": 24}, "structure": {"origin_choice": 2, "cell": {"a": 4.372, "c": 10.475}, "sites": [["Ba", "2c", 0.25, 0.25, 0.2472], ["Cu", "2a", 0.75, 0.25, 0], ["Cu", "2c", 0.25, 0.25, 0.6214], ["Ge", "2b", 0.75, 0.25, 0.5], ["Ge", "2c", 0.25, 0.25, 0.8831]], "relaxed_in": "r²SCAN", "starting_structure": "a calculated one from the Open Quantum Materials Database"}, "ground_state": {"method": "r²SCAN", "program": "dft", "energy_above_hull_meV_per_atom": 78, "magnetic_order": "none"}, "notes_on_the_results": {"notes": ["The free electrons' plasma energy is 5.13 eV (5.8 across c and 3.5 along c). The plasmon is given for light polarised across c, where the crystal conducts best. That polarisation's ε₁ first rises through zero at 2.61 eV, but with an ε₂ of 5.8 that is too damped to count as a plasmon. The lowest zero that is sharp, or has little loss, is the plasmon at 12.33 eV.", "Up to 8 eV, the mean ε₂ of the transitions between bands has a local peak of 12 at 3.4 eV. For light polarised across c, the ε₂ of the transitions between bands is already over 1 at 0.3 eV, the lowest energy that is looked at, so no onset is given. A clear window, in which it stays under 1 just above the plasmon, is looked for only where the plasmon lies under 5 eV.", "At 633 nm, by axis, ε is −7.8 + 10i across c and −2.7 + 8.8i along c. Depending on the polarisation, it reflects 63% across c and 48% along c, a contrast of 15 points.", "Between 0.5 and 5 eV, a small sphere of it in water absorbs with its most prominent peak at 2.55 eV, where its cross-section for each volume is 31 μm² per μm³ and ε is −1.1 + 6.2i for the polarisation that absorbs most. By 5 eV that cross-section has risen further, to 74. The sphere's plasmon needs ε₁ near −3.5 and a small ε₂.", "From 3.44 eV to 4.66 eV, ε₁ is negative for one polarisation and positive for another, and that is the widest of several such stretches. But to count as hyperbolic it has to be larger in size than ε₂ in both, and no such range is 0.05 eV wide. Within that stretch it comes nearest at 3.95 eV, where ε is −2.3 + 10i across c and 2.0 + 9.3i along c.", "The remaining notes are on the crystal's structure and ground state.", "Another structure of this formula, one built by analogy with a form of SrCu₂Ge₂, in space group I4/mmm, lies 40 meV per atom below the crystal."]}, "run_times": {"this_property": ["r²SCAN single point with independent-particle optics (10 atoms, 294 k-points, 147-point k-mesh for the optics, 146 bands, k·p interpolation between the k-points): 82 s on 4 vCPUs (Intel Xeon)."]}}